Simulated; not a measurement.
{"property": "formation energy and charge levels of a defect in a 2D semiconductor or insulator", "host": "monolayer PdS₂ (pentagonal)", "formula": "PdS2", "defect": "S on a site of Pd", "symbol": "S_Pd", "series": ["Atoms on a site of Pd, in monolayer PdS₂, with what is put in changing", "Monolayers with S on the site of a cation, with the host changing"], "method": "Plane-wave PAW DFT in our DFT code, on a free-standing monolayer that repeats only in its plane, with no symmetry and no vibrations. r²SCAN+rVV10 made 84 rough relaxations in a cell of 48 sites at one k-point, from different sites, remade bonds, random moves and net spins, and from the lowest neutral shapes among 120 relaxations in the learned potential PET-MAD and in another. r²SCAN+rVV10 relaxed the lowest few at each charge in the main cell of 72 sites at Γ, and HSE06, which has no dispersion here, relaxed the lowest few of those, and each charge's shape at the next. r²SCAN+rVV10 also tried HSE06's lowest. rev-vdW-DF2 relaxed only r²SCAN+rVV10's lowest, or failing that HSE06's. Each of these three functionals has its own lattice, which is held. Forces were brought under 0.025 eV/Å. The charges from −2 to +2 were tried. The screened hybrid is a single point on HSE06's structure. It is r²SCAN with a share of exact exchange that follows the sheet's calculated screening, from 7% at short range to 100% at long range. Spin–orbit coupling is only in the values that name it, which are single points with any moment along the normal. Each listed charge's lowest state in the main cell was tested by our DFT code's search for lower electronic states. A charged cell is corrected to a lone defect by our own form of the dielectric-slab correction (after Komsa and others, Phys. Rev. X 4, 031044), with r²SCAN+rVV10's static polarisabilities and the far atoms' potentials.", "lab_check_and_known_error": "This kind missed its lab check for levels, sites and ionisation energies, and passed it for the type of doping. The levels were measured by tunnelling in Mo and W dichalcogenides on substrates, while these sheets are free, and are themselves uncertain by 0.1 to 0.35 eV. With spin–orbit shifts added, HSE06's one-electron levels missed 21 measured depths by 0.30 eV on average (14% of the gap, against a mark of 10%), mostly by being shallower, and ordered 87% of clearly different pairs rightly. Its charge transition levels missed 12 by 0.29 eV (15%), the screened hybrid's by 0.27 (14%), and both ordered only 55% rightly. HSE06 had the measured type of doping in 24 of 26 cases, and the site, shape or spin in 10 of 14, some of them measured on thicker crystals, and two hosts' ionisation energies missed by 3% on average. Before doubtful measurements were set aside those were 25 of 29, 10 of 15 and, for three hosts, 6%. No formation energy was checked against a measurement. In r²SCAN+rVV10, and mostly in Mo and W dichalcogenides, a cell about twice as large moved formation energies and levels by 0.02 eV on average (under 1% of the mean energy or gap), though a shallow carrier's can move by 0.2. In that functional VASP repeated 49 formation energies to 0.02 eV on average (0.7% of their mean size), and 99 levels to under 0.01 eV (0.3% of the gap). In 59 cases from across this kind, a search with three times the starts found an HSE06 state that was over 0.1 eV lower (4% of a typical gap) at 10 of 195 charges, by up to 0.85 eV, though at none in a Mo or W dichalcogenide.", "definitions": "A defect counts as named while its guests stay near their sites and no other atom leaves its own by most of a bond. Other defects of the same atoms, such as swaps, weren't searched in full. Charge transition levels are thermodynamic, between the lowest shapes and spins found at each charge, and include the weakly screened energy of charging a sheet in vacuum. Of the band gaps, only the screened hybrid's and G₀W₀'s have that energy too, so a level just beyond another method's edge (a negative depth) can be inside a free sheet's gap. The screened hybrid's depths can be a few tenths of an eV too large, as its gap is mostly wider than G₀W₀'s and lacks spin–orbit coupling. A substrate or a dielectric would narrow the gap, and make donors and acceptors shallower. A carrier spreads over the cell if its mean weight on the outer half of the atoms is over 60% of that on all. A charge that is only such a carrier isn't counted, and a method that doesn't hold a charge has no value for its levels. A defect that is positive at mid-gap acts as a donor, and one that is negative as an acceptor, while a neutral one may still be a deep trap. There two charges are given where a level lies within 0.1 eV, and a neutral defect's spread carrier counts as given up. The screening length is 2π times the in-plane polarisability. One-electron levels are Kohn–Sham eigenvalues above that method's valence band, aligned by the far atoms with no charge correction. They're among the ten bands on either side of the last filled one, less those that spread over the cell. Without spin or spin–orbit coupling each holds two electrons. HSE06's solid reservoirs have r²SCAN+rVV10's cells, which are scaled to its own minimum unless they hold layers, chains or molecules. In a limit that is rich in one of the host's elements, the monolayer sets the other's, and no further compound is considered. A method in which the monolayer is unstable against its elements has no such limits. Heights count from the bent sheet, and nearest atoms are in Å from the defect's middle, with z along the normal. Moments are Hirshfeld's. A small v is a vacancy.", "notes": ["HSE06 suits metals poorly, so its formation energies that rest on metallic Pd are less sure, though the levels don't rest on that. In HSE06, r²SCAN+rVV10 and rev-vdW-DF2 that metal has a cohesion of about 3.0, 4.4 and 4.0 eV an atom.", "S_Pd(-1) is counted, in r²SCAN+rVV10 and the runs that start from it, with another shape. There: One S lies 1.42 Å inwards and 0.27 Å sideways from a site of S, with 1 S at 2.04 Å and 1 Pd at 2.32 Å. One S lies 1.21 Å along the normal and 0.50 Å sideways from a site of Pd, with 1 S at 1.94 Å. From it, that site's other neighbours are 2 S at 3.43 and 3.56 Å. Those two sites are 2.33 Å apart. The sheet bends by 0.5 Å across the cell.", "In HSE06 the level to the charge +2 lies well inside the valence band, and isn't listed.", "In HSE06 the level to the charge -2 lies well inside the conduction band, and isn't listed.", "In the screened hybrid the charge -1 is stable over less than 0.15 eV, which is within the method's error."], "host_values": {"lattice_constants_Å": {"HSE06": [5.427, 5.524], "r²SCAN+rVV10": [5.407, 5.526], "rev-vdW-DF2": [5.435, 5.551]}, "bonds_in_HSE06_Å": {"S–S": [2.08], "Pd–S": [2.31, 2.32]}, "band_gap_eV": {"HSE06": 2.19, "screened hybrid": 2.76, "r²SCAN+rVV10": 1.44, "rev-vdW-DF2": 1.3, "r²SCAN+rVV10 with spin–orbit coupling": 1.41, "G₀W₀ from r²SCAN, on HSE06's structure": 2.49}, "valence_band_from_the_vacuum_eV": {"HSE06": -6.2, "screened hybrid": -6.53, "r²SCAN+rVV10": -5.75, "rev-vdW-DF2": -5.78, "r²SCAN+rVV10 with spin–orbit coupling": -5.75}, "static_screening_length_in_r²SCAN+rVV10_Å": 24.8, "formation_energy_eV_per_formula_unit": {"HSE06": -1.29, "r²SCAN+rVV10": -0.65, "rev-vdW-DF2": -0.58}}, "formation_energy_when_neutral_eV": {"from α-S and fcc Pd": {"HSE06": 2.63, "r²SCAN+rVV10": 1.98, "rev-vdW-DF2": 1.71}, "S-rich": {"HSE06": 1.34, "r²SCAN+rVV10": 1.33, "rev-vdW-DF2": 1.13}, "Pd-rich": {"HSE06": 3.27, "r²SCAN+rVV10": 2.3, "rev-vdW-DF2": 2.0}}, "charge_with_the_Fermi_level_at_mid_gap": {"HSE06": "0", "screened hybrid": "0", "r²SCAN+rVV10": "0", "rev-vdW-DF2": "0"}, "charges_stable_within_the_gap": {"HSE06": [0], "screened hybrid": [1, 0, -1]}, "charge_transition_levels": [{"transition": "(+1/0)", "from_the_vacuum_eV": {"HSE06": -6.28, "screened hybrid": -6.24, "r²SCAN+rVV10": -6.08, "rev-vdW-DF2": -6.14, "r²SCAN+rVV10 with spin–orbit coupling": -6.07}, "above_the_valence_band_eV": {"HSE06": -0.08, "screened hybrid": 0.29, "r²SCAN+rVV10": -0.32, "rev-vdW-DF2": -0.36, "r²SCAN+rVV10 with spin–orbit coupling": -0.33}, "below_the_conduction_band_eV": {"HSE06": 2.26, "screened hybrid": 2.47, "r²SCAN+rVV10": 1.76, "rev-vdW-DF2": 1.66, "r²SCAN+rVV10 with spin–orbit coupling": 1.74}}, {"transition": "(0/-1)", "caution": "Some of these results are doubtful; see the notes after them.", "from_the_vacuum_eV": {"HSE06": -3.7, "screened hybrid": -3.77, "r²SCAN+rVV10": -3.82, "rev-vdW-DF2": -3.87, "r²SCAN+rVV10 with spin–orbit coupling": -3.82}, "above_the_valence_band_eV": {"HSE06": 2.5, "screened hybrid": 2.75, "r²SCAN+rVV10": 1.93, "rev-vdW-DF2": 1.91, "r²SCAN+rVV10 with spin–orbit coupling": 1.93}, "below_the_conduction_band_eV": {"HSE06": -0.31, "screened hybrid": 0.0, "r²SCAN+rVV10": -0.5, "rev-vdW-DF2": -0.61, "r²SCAN+rVV10 with spin–orbit coupling": -0.51}, "notes_on_the_results": {"caution": ["At the charge -1, r²SCAN+rVV10 has another shape or spin than HSE06, and rev-vdW-DF2 starts from that."]}}], "agreement_of_the_methods": "HSE06, r²SCAN+rVV10 and rev-vdW-DF2 agree on the sign of the formation energy from the elements, and span 0.92 eV, or 35% of the largest. HSE06, screened hybrid, r²SCAN+rVV10 and rev-vdW-DF2 agree on its charge at mid-gap. From the vacuum, the 4 functionals' (+1/0) levels span 0.20 eV, or 9% of HSE06's gap. From the vacuum, the 4 functionals' (0/-1) levels span 0.17 eV, or 8% of HSE06's gap.", "states": [{"charge": 1, "method": "HSE06", "net_spin_μB": 1, "structure": "One S lies 0.08 Å along the normal and 0.18 Å sideways from a site of Pd, with 3 S at 2.13, 2.41 and 2.45 Å. From it, that site's other neighbours are 1 S at 2.72 Å. The sheet bends by 0.2 Å across the cell.", "largest_moments_μB": ["S 0.31", "S 0.11", "S 0.06", "Pd 0.06", "S 0.06"], "Bader_charges_e": ["S +0.09"], "one_electron_levels_in_the_gap_eV": {"HSE06": ["2.08: up, empty, 54% on S, 46% on Pd", "0.50: down, empty, 80% on S, 20% on Pd", "2.09: down, empty, 54% on S, 46% on Pd"], "r²SCAN+rVV10 with spin–orbit coupling": ["0.11: empty", "1.36: empty"]}, "charge_correction_eV": 0.7, "nearest_atoms": ["S 0.00 0.00 -0.06", "S 1.97 0.51 -0.67", "S 0.46 -2.24 -0.80", "S -0.65 2.21 0.78", "S -2.47 -0.71 0.84", "S 3.11 -0.67 0.63", "S -3.44 0.58 -0.40", "S -0.69 -3.33 0.53", "S 0.35 3.35 -0.61"]}, {"charge": 0, "method": "HSE06", "net_spin_μB": 0, "structure": "One S lies on a site of Pd, with 4 S at 2.37, 2.41 and 2.43 (×2) Å.", "Bader_charges_e": ["S +0.13"], "one_electron_levels_in_the_gap_eV": {"HSE06": ["0.28: filled, 80% on S, 20% on Pd"], "r²SCAN+rVV10 with spin–orbit coupling": ["0.17 (×2): filled"]}, "nearest_atoms": ["S 0.00 0.00 0.01", "S 2.16 0.59 -0.75", "S 0.57 -2.21 -0.79", "S -2.23 -0.60 0.79", "S -0.60 2.21 0.81", "S 3.26 -0.62 0.54", "S -3.30 0.62 -0.50", "S -0.53 -3.33 0.57", "S 0.48 3.34 -0.56"], "next_states_found": [{"higher_by_eV": {"HSE06": 0.59}, "net_spin_μB": 0, "structure": "One S lies 1.22 Å inwards and 0.41 Å sideways from a site of S, with 2 S at 2.08 and 2.10 Å and 1 Pd at 2.41 Å. One S lies 1.08 Å along the normal and 0.78 Å sideways from a site of Pd, with 2 S at 2.04 and 2.08 Å. From it, that site's other neighbours are 2 S at 3.48 and 3.60 Å. Those two sites are 2.32 Å apart. The sheet bends by 0.3 Å across the cell."}]}, {"charge": -1, "method": "HSE06", "net_spin_μB": 1, "structure": "One S lies 0.06 Å along the normal and 0.23 Å sideways from a site of Pd, with 2 S at 2.08 and 2.40 Å. From it, that site's other neighbours are 2 S at 2.53 and 2.80 Å. The sheet bends by 0.2 Å across the cell.", "largest_moments_μB": ["Pd 0.42", "S 0.08", "S 0.08", "S 0.06", "S 0.05"], "Bader_charges_e": ["S +0.11"], "one_electron_levels_in_the_gap_eV": {"HSE06": ["0.08: up, filled, 72% on S, 28% on Pd", "0.41: up, filled, 79% on S, 21% on Pd", "1.75: up, filled, 60% on S, 40% on Pd", "0.11: down, filled, 71% on S, 29% on Pd", "0.44: down, filled, 79% on S, 21% on Pd"], "r²SCAN+rVV10 with spin–orbit coupling": ["0.32 (×2): filled", "0.41: filled", "0.48: filled", "0.55: filled", "1.03: empty"]}, "charge_correction_eV": 0.68, "nearest_atoms": ["S 0.00 0.00 -0.03", "S 1.89 0.48 -0.77", "S 0.39 -2.25 -0.76", "S -0.76 2.25 0.82", "S -2.53 -0.68 0.96", "S 3.06 -0.65 0.54", "S -3.49 0.57 -0.37", "S -0.75 -3.34 0.59", "S 0.23 3.39 -0.58"], "next_states_found": [{"higher_by_eV": {"HSE06": 0.01}, "net_spin_μB": 1, "structure": "One S lies 1.30 Å inwards and 0.28 Å sideways from a site of S, with 1 S at 2.04 Å and 1 Pd at 2.32 Å. One S lies 1.27 Å along the normal and 0.56 Å sideways from a site of Pd, with 1 S at 1.95 Å. From it, that site's other neighbours are 2 S at 3.50 and 3.63 Å. Those two sites are 2.32 Å apart. The sheet bends by 0.4 Å across the cell."}, {"higher_by_eV": {"HSE06": 0.02}, "net_spin_μB": 1, "structure": "One S lies 1.80 Å along the normal and 1.32 Å sideways from a site of Pd, with 1 S at 1.99 Å. From it, that site's other neighbours are 3 S at 2.61, 3.89 and 4.34 Å. The sheet bends by 0.4 Å across the cell."}]}], "lowest_neutral_shapes_of_the_search": [{"method": "r²SCAN+rVV10, roughly, in the small cell", "above_the_lowest_eV": 0.0, "net_spin_μB": 0, "structure": "One S lies on a site of Pd, with 4 S at 2.42 (×2) and 2.44 (×2) Å. The sheet bends by 0.2 Å across the cell."}, {"method": "r²SCAN+rVV10, roughly, in the small cell", "above_the_lowest_eV": 0.65, "net_spin_μB": 0, "structure": "One S lies 1.27 Å inwards and 0.40 Å sideways from a site of S, with 2 S at 2.11 Å and 1 Pd at 2.40 Å. One S lies 1.06 Å along the normal and 0.74 Å sideways from a site of Pd, with 2 S at 2.04 and 2.11 Å. From it, that site's other neighbours are 2 S at 3.45 and 3.56 Å. Those two sites are 2.33 Å apart. The sheet bends by 0.3 Å across the cell."}, {"method": "r²SCAN+rVV10, roughly, in the small cell", "above_the_lowest_eV": 1.07, "net_spin_μB": 0, "structure": "One S lies 0.28 Å inwards and 0.95 Å sideways from a site of S, with 1 S at 2.05 Å and 2 Pd at 2.35 and 2.42 Å. One S lies 0.26 Å along the normal and 0.25 Å sideways from a site of Pd, with 2 S at 2.07 and 2.30 Å. From it, that site's other neighbours are 1 S at 2.63 Å. Those two sites are 2.33 Å apart. Of the host's atoms, these have drawn apart: Pd–S from 2.33 to 3.33 Å. The sheet bends by 0.4 Å across the cell."}, {"method": "r²SCAN+rVV10, roughly, in the small cell", "above_the_lowest_eV": 1.11, "net_spin_μB": 2, "structure": "One S lies 1.42 Å inwards and 0.25 Å sideways from a site of S, with 1 S at 2.03 Å and 1 Pd at 2.31 Å. One S lies 1.23 Å along the normal and 0.56 Å sideways from a site of Pd, with 1 S at 1.95 Å. From it, that site's other neighbours are 2 S at 3.31 and 3.56 Å. Those two sites are 2.33 Å apart. The sheet bends by 0.3 Å across the cell."}], "run_times": ["r²SCAN+rVV10 single point in our DFT code (48 atoms): 17 s on 4 vCPUs (AMD EPYC).", "r²SCAN+rVV10 rough relaxations of the search, up to eight in turn, in our DFT code, 16 runs (48 atoms): 64 to 1,701 s each on 4 vCPUs (AMD EPYC, Intel Xeon).", "relaxations with a learned potential, and not DFT (48 atoms): 13 s on one shared H100.", "relaxations with the learned potential PET-MAD, and not DFT (48 atoms): 201 s on 16 vCPUs (AMD EPYC).", "r²SCAN+rVV10 single point in our DFT code, 7 runs (72 atoms): 18 to 54 s each on 16 vCPUs (AMD EPYC, Intel Xeon).", "r²SCAN+rVV10 relaxation in our DFT code, 11 runs (72 atoms): 31 to 506 s each on 16 vCPUs (AMD EPYC, Intel Xeon).", "HSE06 single point in our DFT code (72 atoms): 10 s on one H200.", "HSE06 relaxation in our DFT code, 9 runs (72 atoms): 10 to 25 s each on one H200.", "HSE06 relaxation in our DFT code, 6 runs (72 atoms): 127 to 343 s each on 16 vCPUs (AMD EPYC, Intel Xeon).", "HSE06 relaxation in our DFT code (72 atoms): 18 s on one H100.", "HSE06 search for a lower electronic state in our DFT code (72 atoms): 48 s on one H100.", "HSE06 search for a lower electronic state in our DFT code, 3 runs (72 atoms): 259 to 467 s each on 32 vCPUs (AMD EPYC).", "r²SCAN+rVV10 search for a lower electronic state in our DFT code, 5 runs (72 atoms): 79 to 963 s each on 16 vCPUs (AMD EPYC, Intel Xeon).", "screened hybrid single point in our DFT code (72 atoms): 20 s on one H100.", "screened hybrid single point with a search for a lower electronic state in our DFT code, 2 runs (72 atoms): 40 to 41 s each on one H100.", "rev-vdW-DF2 single point in our DFT code (72 atoms): 16 s on 16 vCPUs (AMD EPYC).", "rev-vdW-DF2 relaxation with a search for a lower electronic state in our DFT code, 5 runs (72 atoms): 44 to 132 s each on 16 vCPUs (AMD EPYC, Intel Xeon).", "r²SCAN+rVV10 spin–orbit single point in our DFT code (72 atoms): 13 s on one H100.", "r²SCAN+rVV10 spin–orbit single point with a search for a lower electronic state in our DFT code, 2 runs (72 atoms): 15 to 19 s each on one H100.", "HSE06 search for a lower electronic state in our DFT code, 3 runs (72 atoms): 18 to 25 s each on one H200.", "screened hybrid single point with a search for a lower electronic state in our DFT code, 3 runs (72 atoms): 32 to 52 s each on one H200.", "r²SCAN+rVV10 spin–orbit single point with a search for a lower electronic state in our DFT code, 3 runs (72 atoms): 13 to 15 s each on one H200."]}